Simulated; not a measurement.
{"formula": "LiAuCm4O8", "space_group": "Cmmm", "property": "refractive index and optical absorption", "method": {"name": "r²SCAN by independent particles, moved to HSE06's gap, without excitons, local fields, phonons or spin–orbit coupling", "program": "dft", "known_error": "We have no test on magnets, and in our tests on 54 other crystals with direct gaps over 1.2 eV, it missed the refractive index measured below the gap by 3% on average."}, "notes": ["In a magnet one shift for all transitions is crude, and those within an ion's own shell, which colour many such crystals, are missing. If p, d or f levels of Au and Cm form a band edge, spin–orbit coupling mixes them, which can brighten a weak or forbidden transition, though not one that parity forbids, and can shrink the spread between polarisations. r²SCAN misplaces the f levels of Cm, so the transitions from or to them are unreliable.", "Spin–orbit coupling, which is left out, narrows the band gap by an estimated 0.21 eV, and may move the onsets by as much.", "The onsets share the error of HSE06's gap. We have no test on such magnets, and in our tests on four magnetic dioxides of actinides HSE06 missed the measured gap by 0.3 eV on average.", "Coordinates of k are in the reciprocal axes of the conventional cell.", "The remaining notes are on the crystal's structure and ground state.", "Nearly all the compounds of Cm from which the hull is built are copies of like elements' compounds, so a missing competing phase is likelier than usual.", "The gap in r²SCAN is typically 20 to 30% too narrow, by our tests.", "With spin–orbit coupling a gap in r²SCAN is usually too narrow, so it needn't be nearer the real one than the gap without.", "r²SCAN can choose the wrong magnetic order, or give one to a crystal that really has none."], "caution": "Some of these results are doubtful; see the notes after them.", "structure": {"cell": {"a": 5.638, "b": 12.073, "c": 5.638}, "sites": [["Li", "2a", 0, 0, 0], ["Au", "2c", 0.5, 0, 0.5], ["Cm", "4i", 0, 0.3502, 0], ["Cm", "4j", 0, 0.1503, 0.5], ["O", "8m", 0.25, 0.25, 0.2494], ["O", "8o", 0.2493, 0, 0.2495]], "relaxed_in": "r²SCAN", "starting_structure": "a guess, made by putting other elements into another crystal's structure, with its cell estimated from like compounds, by learned potentials and a fit to DFT's volumes"}, "values": {"refractive_index_at_long_wavelengths": 2.18, "electronic_permittivity": 4.75, "refractive_index_at_589_nm": 2.23, "refractive_index_at_589_nm_by_polarisation": {"along a": 2.29, "along b": 2.12, "along c": 2.29}, "birefringence_at_long_wavelengths": 0.145, "birefringence_at_589_nm": 0.164, "abbe_number": 29, "onset_of_direct_absorption_at_1_per_μm_eV": 3.21, "onset_above_band_gap_eV": 0.54, "onset_of_direct_absorption_at_10_per_μm_eV": 5.26, "direct_absorption_at_589_nm_per_μm": 0, "efficiency_of_an_ideal_solar_cell_0.5_μm_thick_by_direct_absorption_percent": 1.5}, "ground_state": {"method": "r²SCAN", "program": "dft", "energy_above_hull_meV_per_atom": 10, "magnetic_order": "antiferromagnetic"}, "notes_on_the_results": {"notes": ["Every transition is moved up by 1.52 eV, which makes the least direct gap 3.18 eV, as in HSE06. The band gap in HSE06 is 2.67 eV, and without phonons nothing is absorbed between the two.", "The transition across r²SCAN's least direct gap, at the zone-boundary point k = (0.5, 0.5, 0.5), is weak: its Kane energy 2|p|²/m is 0.01 eV, as a mean over polarisations (0.00 along a, 0.00 along b and 0.04 along c). No transition at that point up to 3.0 eV higher has a mean Kane energy of 1 eV.", "Some polarisation reaches 1 per μm at 3.19 eV, but from 3.31 to 3.53 eV none does, and only at 3.55 eV do they all. By axis, it is first reached at 3.21 eV along a, 3.55 eV along b and 3.19 eV along c. In between, the strongest absorption falls back to 0.79 per μm, at 3.42 eV.", "Up to 10 eV, the mean ε₂, smoothed by 0.1 eV, has peaks of 5.2 at 6.6 eV, 5.8 at 7.9 eV and 5.1 at 9.4 eV.", "Sunlight (AM1.5G) offers 4.3 mA/cm² above the band gap of 2.67 eV, of which a film 500 nm thick on a mirror, with no reflection at its front, absorbs 0.7 by direct transitions. With only the radiative loss of a perfect absorber with that gap, a film's efficiency would be 1.5%. With so indirect a gap a real film also absorbs with a phonon's help, as silicon does, and could be far more efficient.", "A weaker band lies below the main absorption, and the onset at 1 per μm may be either's."]}, "run_times": {"this_property": ["HSE06 single point with band energies (14 atoms, 36 k-points, bands at 4 k-points, spin-polarised): 3.1 min on 16 vCPUs (Intel Xeon).", "r²SCAN single point with independent-particle optics, 2 runs (14 atoms, 200 k-points, spin-polarised): 61 s (1 k-point for the optics, 69 empty bands) and 6.3 min (90 empty bands, k·p interpolation between the k-points) on 16 vCPUs (Intel Xeon).", "Together these used 2.8 vCPU-hours."]}}